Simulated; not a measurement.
{"formula": "TbBS3", "space_group": "Pna2_1", "property": "Raman spectrum", "method": {"name": "harmonic modes at Γ, from force constants, Born charges and Raman tensors by perturbation theory in r²SCAN, with Placzek's formula for a powder's areas at 532 nm and 300 K, off resonance", "program": "Our DFT code, with our own scripts for the modes, their symmetries and their areas", "known_error": "In our tests on 40 insulators, half of 110 measured Raman lines were met within 1.4%, and nine in ten within 7%; the line of largest area was the one that is measured strongest in 8 of 10 crystals (whose spectra we took from memory), and no efficiency was set against a measured one."}, "notes": ["Strongest means of largest area. Widths aren't calculated, and a narrow line may stand taller.", "Only a few kinds of bond are examined in naming a mode's motion, so it may also stretch others.", "Our tests of these vibrations against measurement had no crystal with a partly filled 4f shell in the core.", "Stability away from Γ wasn't calculated.", "The remaining notes are on the crystal's structure and ground state.", "Tb is calculated as trivalent, with its 4f electrons held in the core, so their moment and levels are left out. Its PAW file is pslibrary's, regenerated with an added f projector that was set by agreement with VASP.", "The gap in r²SCAN is usually too narrow, but the 4f levels that are left out, above all Pr's and Tb's, can really lie inside a wide gap, and make the real one narrower still."], "caution": "Some of these results are doubtful; see the notes after them.", "structure": {"cell": {"a": 7.192, "b": 6.145, "c": 8.729}, "sites": [["Tb", "4a", 0.1213, 0.0535, 0], ["B", "4a", 0.1419, 0.6022, 0.1679], ["S", "4a", 0.0088, 0.373, 0.5041], ["S", "4a", 0.1746, 0.8274, 0.3014], ["S", "4a", 0.2079, 0.8656, 0.6955]], "relaxed_in": "r²SCAN", "starting_structure": "a measured one from the Crystallography Open Database"}, "values": {"lines_allowed_by_symmetry": 57, "strongest_line_cm-1": 423, "strongest_line_percent_of_area": 15, "strongest_line_efficiency_1e-9_per_cm_per_sr": 220, "total_efficiency_1e-9_per_cm_per_sr": 1500, "lines": [{"frequency_cm-1": 70, "symmetry": "A2", "area_percent_of_strongest": 7, "kinetic_energy_and_motion": "Tb 94%"}, {"frequency_cm-1": 75, "symmetry": "A1", "area_percent_of_strongest": 1, "kinetic_energy_and_motion": "Tb 94%"}, {"frequency_cm-1": 79, "symmetry": "B2", "area_percent_of_strongest": 16, "kinetic_energy_and_motion": "Tb 88%"}, {"frequency_cm-1": 85, "symmetry": "A1", "area_percent_of_strongest": 14, "kinetic_energy_and_motion": "Tb 88%"}, {"frequency_cm-1": 86, "symmetry": "A2", "area_percent_of_strongest": 6, "kinetic_energy_and_motion": "Tb 88%"}, {"frequency_cm-1": 92, "symmetry": "B2", "area_percent_of_strongest": 9, "kinetic_energy_and_motion": "Tb 71%, S 27%"}, {"frequency_cm-1": 97, "symmetry": "B1", "area_percent_of_strongest": 2, "kinetic_energy_and_motion": "Tb 88%"}, {"frequency_cm-1": 102, "symmetry": "A2", "area_percent_of_strongest": 2, "kinetic_energy_and_motion": "Tb 83%, S 15%"}, {"frequency_cm-1": 114, "symmetry": "B1", "area_percent_of_strongest": "<1", "kinetic_energy_and_motion": "Tb 82%, S 18%"}, {"frequency_cm-1": 130, "symmetry": "B2", "area_percent_of_strongest": 15, "kinetic_energy_and_motion": "S 54%, Tb 42%"}, {"frequency_cm-1": 131, "symmetry": "A1", "area_percent_of_strongest": 23, "kinetic_energy_and_motion": "S 83%; shifts BS₃ groups"}, {"frequency_cm-1": 135, "symmetry": "B1", "area_percent_of_strongest": 2, "kinetic_energy_and_motion": "S 61%, Tb 32%; shifts BS₃ groups"}, {"frequency_cm-1": 138, "symmetry": "A1", "area_percent_of_strongest": 2, "kinetic_energy_and_motion": "S 66%, Tb 26%; shifts BS₃ groups"}, {"frequency_cm-1": 146, "symmetry": "A2", "area_percent_of_strongest": 1, "kinetic_energy_and_motion": "S 81%; shifts BS₃ groups"}, {"frequency_cm-1": 150, "symmetry": "B2", "area_percent_of_strongest": 5, "kinetic_energy_and_motion": "S 71%, Tb 22%; shifts BS₃ groups"}, {"frequency_cm-1": 153, "symmetry": "B1", "area_percent_of_strongest": 5, "kinetic_energy_and_motion": "S 77%; shifts BS₃ groups"}, {"frequency_cm-1": 162, "symmetry": "B1", "area_percent_of_strongest": 2, "kinetic_energy_and_motion": "S 82%; turns BS₃ groups"}, {"frequency_cm-1": 165, "symmetry": "A2", "area_percent_of_strongest": 3, "kinetic_energy_and_motion": "S 90%; stretches Tb–S"}, {"frequency_cm-1": 165, "symmetry": "A1", "area_percent_of_strongest": 10, "kinetic_energy_and_motion": "S 79%; shifts BS₃ groups"}, {"frequency_cm-1": 173, "symmetry": "A2", "area_percent_of_strongest": "<1", "kinetic_energy_and_motion": "S 89%; shifts BS₃ groups"}, {"frequency_cm-1": 175, "symmetry": "B2", "area_percent_of_strongest": 1, "kinetic_energy_and_motion": "S 87%; shifts BS₃ groups"}, {"frequency_cm-1": 183, "symmetry": "B2", "area_percent_of_strongest": 7, "kinetic_energy_and_motion": "S 88%; turns BS₃ groups"}, {"frequency_cm-1": 187, "symmetry": "A1", "area_percent_of_strongest": 59, "kinetic_energy_and_motion": "S 98%; turns BS₃ groups"}, {"frequency_cm-1": 190, "symmetry": "A2", "area_percent_of_strongest": "<1", "kinetic_energy_and_motion": "S 91%; turns BS₃ groups"}, {"frequency_cm-1": 194, "symmetry": "A2", "area_percent_of_strongest": "<1", "kinetic_energy_and_motion": "S 86%; stretches Tb–S"}, {"frequency_cm-1": 198, "symmetry": "B1", "area_percent_of_strongest": 7, "kinetic_energy_and_motion": "S 91%; shifts BS₃ groups"}, {"frequency_cm-1": 204, "symmetry": "A1", "area_percent_of_strongest": 44, "kinetic_energy_and_motion": "S 98%; turns BS₃ groups"}, {"frequency_cm-1": 214, "symmetry": "A1", "area_percent_of_strongest": 19, "kinetic_energy_and_motion": "S 89%; turns BS₃ groups"}, {"frequency_cm-1": 216, "symmetry": "B1", "area_percent_of_strongest": 6, "kinetic_energy_and_motion": "S 93%; turns BS₃ groups"}, {"frequency_cm-1": 225, "symmetry": "B2", "area_percent_of_strongest": 1, "kinetic_energy_and_motion": "S 96%; turns BS₃ groups"}, {"frequency_cm-1": 225, "symmetry": "A2", "area_percent_of_strongest": 18, "kinetic_energy_and_motion": "S 90%; stretches Tb–S"}, {"frequency_cm-1": 232, "symmetry": "B2", "area_percent_of_strongest": 4, "kinetic_energy_and_motion": "S 95%; turns BS₃ groups"}, {"frequency_cm-1": 242, "symmetry": "B1", "area_percent_of_strongest": 16, "kinetic_energy_and_motion": "S 94%; turns BS₃ groups"}, {"frequency_cm-1": 280, "symmetry": "A2", "area_percent_of_strongest": "<1", "kinetic_energy_and_motion": "S 95%; bends BS₃ groups"}, {"frequency_cm-1": 283, "symmetry": "B1", "area_percent_of_strongest": 4, "kinetic_energy_and_motion": "S 95%; bends BS₃ groups"}, {"frequency_cm-1": 288, "symmetry": "B2", "area_percent_of_strongest": 39, "kinetic_energy_and_motion": "S 93%; bends BS₃ groups"}, {"frequency_cm-1": 292, "symmetry": "A1", "area_percent_of_strongest": 15, "kinetic_energy_and_motion": "S 94%; bends BS₃ groups"}, {"frequency_cm-1": 305, "symmetry": "B1", "area_percent_of_strongest": 17, "kinetic_energy_and_motion": "S 97%; bends BS₃ groups"}, {"frequency_cm-1": 306, "symmetry": "A1", "area_percent_of_strongest": 17, "kinetic_energy_and_motion": "S 95%; bends BS₃ groups"}, {"frequency_cm-1": 317, "symmetry": "B2", "area_percent_of_strongest": "<1", "kinetic_energy_and_motion": "S 95%; bends BS₃ groups"}, {"frequency_cm-1": 335, "symmetry": "A2", "area_percent_of_strongest": "<1", "kinetic_energy_and_motion": "S 97%; bends BS₃ groups"}, {"frequency_cm-1": 418, "symmetry": "B2", "area_percent_of_strongest": 6, "kinetic_energy_and_motion": "B 76%, S 24%; bends BS₃ groups"}, {"frequency_cm-1": 423, "symmetry": "A2", "area_percent_of_strongest": 27, "kinetic_energy_and_motion": "B 70%, S 30%; bends BS₃ groups"}, {"frequency_cm-1": 423, "symmetry": "A1", "area_percent_of_strongest": 100, "kinetic_energy_and_motion": "B 67%, S 33%; bends BS₃ groups"}, {"frequency_cm-1": 424, "symmetry": "B1", "area_percent_of_strongest": 28, "kinetic_energy_and_motion": "B 70%, S 29%; bends BS₃ groups"}, {"frequency_cm-1": 456, "symmetry": "A2", "area_percent_of_strongest": "<1", "kinetic_energy_and_motion": "S 86%; stretches B–S symmetrically"}, {"frequency_cm-1": 456, "symmetry": "B1", "area_percent_of_strongest": "<1", "kinetic_energy_and_motion": "S 85%; stretches B–S symmetrically"}, {"frequency_cm-1": 460, "symmetry": "A1", "area_percent_of_strongest": 72, "kinetic_energy_and_motion": "S 81%, B 19%; stretches B–S symmetrically"}, {"frequency_cm-1": 461, "symmetry": "B2", "area_percent_of_strongest": "<1", "kinetic_energy_and_motion": "S 92%; stretches B–S symmetrically"}, {"frequency_cm-1": 803, "symmetry": "B2", "area_percent_of_strongest": 7, "kinetic_energy_and_motion": "B 84%, S 16%; stretches B–S antisymmetrically"}, {"frequency_cm-1": 806, "symmetry": "A1", "area_percent_of_strongest": 3, "kinetic_energy_and_motion": "B 85%, S 15%; stretches B–S antisymmetrically"}, {"frequency_cm-1": 813, "symmetry": "A2", "area_percent_of_strongest": 11, "kinetic_energy_and_motion": "B 84%, S 16%; stretches B–S antisymmetrically"}, {"frequency_cm-1": 818, "symmetry": "B1", "area_percent_of_strongest": 1, "kinetic_energy_and_motion": "B 84%, S 16%; stretches B–S antisymmetrically"}, {"frequency_cm-1": 861, "symmetry": "A1", "area_percent_of_strongest": 18, "kinetic_energy_and_motion": "B 85%, S 15%; stretches B–S antisymmetrically"}, {"frequency_cm-1": 871, "symmetry": "A2", "area_percent_of_strongest": 4, "kinetic_energy_and_motion": "B 84%, S 16%; stretches B–S antisymmetrically"}, {"frequency_cm-1": 881, "symmetry": "B2", "area_percent_of_strongest": 1, "kinetic_energy_and_motion": "B 85%; stretches B–S antisymmetrically"}, {"frequency_cm-1": 881, "symmetry": "B1", "area_percent_of_strongest": 4, "kinetic_energy_and_motion": "B 84%, S 16%; stretches B–S antisymmetrically"}], "optical_modes_by_where_symmetry_allows_them": {"Raman": "15A2", "Raman and infrared": "14A1 + 14B1 + 14B2"}, "mean_electronic_permittivity": 6.24}, "ground_state": {"method": "r²SCAN", "program": "our DFT code", "energy_above_hull_meV_per_atom": 15, "magnetic_order_without_4f_moments": "none"}, "notes_on_the_results": {"notes": ["The line at 460 cm⁻¹ is 72% as strong as the strongest, so the calculation's error could make them change places.", "A spectrum might not resolve the strongest and the lines at 422.8 and 424.2 cm⁻¹. As one line, they would have an efficiency of 337 × 10⁻⁹ per cm and steradian, but only vibrations that symmetry makes equal count as one line here.", "In the vibration at 423 cm⁻¹, with the largest move of an atom taken as 0.1 Å, the first-order changes of length include +0.01 to +0.02 Å for B–S (1.80 to 1.83 Å long) and −0.03 to +0.02 Å for Tb–S (2.78 to 3.00 Å long, and changing most at 2.88).", "For the three strongest lines, the sites with at least 15% of the kinetic energy are: B (67%) in the A1 line at 423 cm⁻¹; S3 (27%), S2 (27%), S1 (27%) and B (19%) in the A1 line at 460 cm⁻¹; S3 (37%), S2 (35%) and S1 (25%) in the A1 line at 187 cm⁻¹. An element's sites are numbered in the structure's order.", "With a least direct gap of only 2.76 eV in r²SCAN, the Raman strengths are rough, and in our test a gap of 1.2 eV gave ZnO the wrong strongest line. They grow fast as a gap narrows, so any error in the gap shows in them, and a laser of 2.33 eV that is near the real gap, or above it, gives other strengths, by resonance.", "Polar modes are given at their transverse frequencies, with only the Raman area that is scattered within about 15 cm⁻¹ of those. Their longitudinal and oblique waves scatter at other frequencies, up to 900 cm⁻¹, and are left out of the lines, the total and the shares."]}, "run_times": {"this_property": ["Our DFT code, r²SCAN DFPT Γ-point phonons, permittivity and Born charges with their ground state (20 atoms, 54 k-points, 360-point k-mesh for the field's response in a reduced basis): 12 min on 16 vCPUs (AMD EPYC).", "Our DFT code, r²SCAN DFPT Raman tensors and χ⁽²⁾ with their ground state (20 atoms, 48 k-points, 288-point k-mesh for the field's response in a reduced basis): 21 min on 16 vCPUs (AMD EPYC).", "Together these used 8.8 vCPU-hours."]}}